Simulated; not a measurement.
{"formula": "NaBaP3O9", "space_group": "P2_12_12_1", "property": "relaxed structure and ground state", "method": {"name": "r²SCAN+D4", "program": "dft", "in_general": "The crystal is relaxed with density functional theory in a plane-wave PAW code, using r²SCAN+D4, with spin. That is r²SCAN, a meta-GGA functional, with the D4 correction for dispersion forces. DFT starts from a learned potential's guess (PET-MAD or PET-OMat) where that lies near the starting structure, and from the starting structure too where the guess goes far. A few collinear magnetic orders are tried wherever a moment survives, and the relaxation keeps the starting symmetry unless such an order lowers it. All this is at 0 K, for perfectly ordered crystals, without zero-point energy, spin–orbit coupling or a Hubbard U. D4 adds an attraction between pairs of atoms, whose strength goes by their elements, their numbers of neighbours and their estimated charges, and a term for triples. For many elements the pairs' strength can change abruptly with the number of neighbours, which put steps of up to 40 meV per atom in the energies of their measured crystals as we scaled the cells. Such steps turned up with Be, Na, Mg, K, Ca, Cr, Mn, Fe, Co, Ni, Rb, Sr, Tc, Ru, Pd, In, Sn, Cs, Ba, Eu, Re, Os, Tl and Pb, though seldom with some of them. Smaller ones, of up to about 7 meV per atom, also turned up with some of the other elements, most often Mo and W."}, "notes": ["The dispersion term of r²SCAN+D4 can change abruptly with an atom's number of neighbours. As we scaled measured crystals' cells, this put steps of up to 18 meV per atom in the energies of some with Na, and of up to 10 meV per atom in the energies of some with Ba. We didn't check this crystal or its elements' references for such a step. One could make its cell and energy wrong."], "values": {"volume_Å3_per_atom": 13.82, "density_g_per_cm3": 3.41, "formation_energy_eV_per_atom": -2.656, "band_gap_eV": 6.39, "least_direct_gap_eV": 6.39, "magnetic_order": "none"}, "structure": {"cell": {"a": 5.719, "b": 11.04, "c": 12.254}, "sites": [["Na", "4a", 0.1035, 0.024, 0.3648], ["Ba", "4a", 0.097, 0.3916, 0.4171], ["P", "4a", 0.0921, 0.3007, 0.686], ["P", "4a", 0.1021, 0.6524, 0.6421], ["P", "4a", 0.1168, 0.9133, 0.6285], ["O", "4a", 0.0111, 0.0614, 0.9292], ["O", "4a", 0.0265, 1.0027, 0.548], ["O", "4a", 0.0868, 0.1812, 0.7605], ["O", "4a", 0.0832, 0.4046, 0.7774], ["O", "4a", 0.1038, 0.78, 0.5776], ["O", "4a", 0.1219, 0.8047, 0.8843], ["O", "4a", 0.1537, 0.0635, 0.1812], ["O", "4a", 0.1666, 0.3721, 0.1927], ["O", "4a", 0.1805, 0.6918, 0.1274]], "relaxed_in": "r²SCAN+D4", "starting_structure": "a measured one from the Crystallography Open Database", "before_relaxation": {"space_group": "P2_12_12_1", "cell": {"a": 5.785, "b": 11.055, "c": 12.278}, "sites": [["Na", "4a", 0.1016, 0.0236, 0.3643], ["Ba", "4a", 0.0985, 0.392, 0.4193], ["P", "4a", 0.0905, 0.2992, 0.6863], ["P", "4a", 0.1043, 0.6526, 0.6424], ["P", "4a", 0.1152, 0.9134, 0.629], ["O", "4a", 0.0069, 0.0623, 0.9303], ["O", "4a", 0.0216, 0.9992, 0.5478], ["O", "4a", 0.0799, 0.1804, 0.7622], ["O", "4a", 0.085, 0.4043, 0.7769], ["O", "4a", 0.1114, 0.7794, 0.5791], ["O", "4a", 0.1168, 0.8027, 0.8846], ["O", "4a", 0.1548, 0.0595, 0.1807], ["O", "4a", 0.1622, 0.3703, 0.1937], ["O", "4a", 0.18, 0.6929, 0.1306]]}}, "measured": ["Measured at an unlisted temperature: a = 5.785 Å, b = 11.055 Å and c = 12.278 Å (Martin and Mitschler, Acta Crystallographica B 28, 2348, 1972; COD 2107409). The relaxed volume is 1.5% smaller. In the measured cell, the relaxed fractional coordinates put every atom within 0.05 Å of its measured place."], "notes_on_the_results": {"notes": ["Relaxed NaBaP₃O₉: space group P2_12_12_1, 56 atoms in the primitive cell, 13.82 Å³ per atom, 3.41 g/cm³", "Neighbours: Na has 6 O at 2.30 to 2.52 Å [NaO₆ octahedron, angles 73 to 113°; 1 more O at 3.15 Å]. Ba has 8 O at 2.67 to 3.02 Å [1 more O at 3.37 Å]. P1, P2 and P3 have 4 O at 1.48 to 1.64 Å. O1, O2, O7 and O8 have 1 P at 1.48 to 1.49 Å, 1 Na at 2.30 to 2.52 Å and 1 Ba at 2.67 to 2.79 Å. O3, O4 and O5 have 2 P at 1.60 to 1.64 Å (124 to 128° apart). O6 and O9 have 1 P at 1.49 to 1.50 Å, 1 Na at 2.47 Å and 2 Ba at 2.73 to 3.02 Å. The shortest Na–Ba distance is 3.92 Å.", "Formation energy: −2.656 eV per atom, from bcc Na (space group Im-3m), bcc Ba (space group Im-3m), black P (space group Cmce; measured enthalpies usually start from red P or else from white P, which lies higher) and O₂ molecules.", "Magnetism: no moments survive from a start with parallel spins.", "Band gap (r²SCAN+D4): 6.39 eV, direct, at Γ. The valence bands are as high at the zone-boundary point k = (0.5, 0, 0.5), to within 0.01 eV. Here k is in the reciprocal axes of the conventional cell."]}, "run_times": {"this_calculation": ["The learned potential PET-MAD, first guess at the structure, which DFT may not use (56 atoms): 19 s on 4 vCPUs (AMD EPYC).", "r²SCAN+D4 single point, 2 runs (56 atoms): 28 s (60 k-points) and 60 s (12 k-points, spin-polarised) on 16 vCPUs.", "r²SCAN+D4 relaxation (56 atoms, 12 k-points, 7 steps): 24 s on 16 vCPUs (AMD EPYC).", "r²SCAN+D4 single point with band energies, 2 runs (56 atoms, 12 k-points): 33 s (bands at 26 k-points) and 2.0 min (bands at 51 k-points) on 16 vCPUs.", "Together these used 72 vCPU-minutes."]}}